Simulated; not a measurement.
{"formula": "Zr6CoRh2", "space_group": "Amm2", "property": "electric field gradients and quadrupole couplings", "method": {"name": "r²SCAN", "program": "dft", "known_error": "In our tests on 74 crystals, 83 quadrupole couplings of various elements lay typically 10% from the measured ones, and within 25% four times in five, though small ones can be far off."}, "notes": ["The gradients are for atoms at rest. Vzz is the tensor's principal value of largest size. A coupling is the size of eQVzz/h, for the isotope's tabulated quadrupole moment Q (Stone, IAEA, INDC(NDS)-0833, 2021). A site's number counts its element's sites in the structure's order.", "The remaining notes are on the crystal's structure and ground state.", "r²SCAN puts the magnetic metals Cr, Fe and Co too low in energy beside many of their compounds, so one that has been made can seem unstable, most of all where that element is among its competing phases."], "caution": "Some of these results are doubtful; see the notes after them.", "values": {"sites": {"Zr1": {"Vzz_1e21_V_per_m2": -2.84, "asymmetry": 0.21, "isotope": "91Zr", "quadrupole_coupling_size_MHz": 12.1, "highest_NQR_line_MHz": 3.6}, "Zr2": {"Vzz_1e21_V_per_m2": -1.91, "asymmetry": 0.28, "isotope": "91Zr", "quadrupole_coupling_size_MHz": 8.13, "highest_NQR_line_MHz": 2.4}, "Zr3": {"Vzz_1e21_V_per_m2": 4.27, "asymmetry": 0.18, "isotope": "91Zr", "quadrupole_coupling_size_MHz": 18.2, "highest_NQR_line_MHz": 5.41}, "Zr4": {"Vzz_1e21_V_per_m2": -4.32, "asymmetry": 0.14, "isotope": "91Zr", "quadrupole_coupling_size_MHz": 18.4, "highest_NQR_line_MHz": 5.5}, "Co": {"Vzz_1e21_V_per_m2": 4.64, "asymmetry": 0.82, "Vzz_axis": "along a", "isotope": "59Co", "quadrupole_coupling_size_MHz": 47.1, "highest_NQR_line_MHz": 9.36}, "Rh": {"Vzz_1e21_V_per_m2": -14.0, "asymmetry": 0.78}}}, "structure": {"cell": {"a": 3.382, "b": 14.117, "c": 7.313}, "sites": [["Zr", "2a", 0, 0, 0], ["Zr", "2b", 0.5, 0, 0.3577], ["Zr", "4d", 0, 0.1869, 0.3328], ["Zr", "4e", 0.5, 0.1307, 0.6978], ["Co", "2a", 0, 0, 0.6299], ["Rh", "4e", 0.5, 0.1606, 0.0479]], "relaxed_in": "r²SCAN", "starting_structure": "a calculated one from the Alexandria database"}, "ground_state": {"method": "r²SCAN", "program": "dft", "energy_above_hull_meV_per_atom": 63, "magnetic_order": "none"}, "notes_on_the_results": {"notes": ["By Löwdin's projections, Co's d orbitals hold 7.93 electrons, and dxy + dx²−y² − (dxz + dyz)/2 − dz² is 0.00, with z along the axis of Vzz. These counts move charge from anions to cations, so they compare only between sites with like neighbours, and to about 0.03 electron. A positive imbalance makes Vzz more positive, but uneven p orbitals, which aren't counted, often outweigh it.", "At Zr1, Zr2, Zr3, Zr4 and Rh, a coarser mesh of k-points may change the gradient by up to a quarter, or by 0.04 × 10²¹ V/m² where it is small.", "Where the asymmetry is near 1, Vzz's sign and axis say little."]}, "run_times": {"this_property": ["r²SCAN single point with electric field gradients, 2 runs (9 atoms): 29 s (1,200 k-points) and 39 s (2,176 k-points) on 16 vCPUs.", "r²SCAN single point (9 atoms, 512 k-points): 69 s on 4 vCPUs (AMD EPYC).", "Together these used 23 vCPU-minutes."]}}